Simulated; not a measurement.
{"fragment": "SiH3I", "formula": "SiH3I", "face": "CoSi₂(110)", "about": "Part of a network of reactions for the thermal atomic layer deposition of CoSi2 on itself. The slab was cut from the crystal at rev-vdW-DF2's lattice (a = 5.349 Å), and is 7.6 Å thick, with its lowest 60% of atoms held and Co and Si outermost. In rev-vdW-DF2 its surface energy is 16% above that of the lowest face that was tried, (111), at chemical potentials midway between those of the film's equilibria with its two neighbouring solids. In rev-vdW-DF2's tests of this slab with Cl, CO and an adatom, a finer k-mesh than the energies' moved an energy of adsorption by up to 0.03 eV (1.8%), a wider cell (where the site was the same) by 0.02 eV (1.3%), and more held layers by 0.03 eV (1.8%), where the percentages are of those energies' mean size.", "method": "Plane-wave PAW DFT. rev-vdW-DF2 made the structures and vibrations, from starts that learned potentials proposed, and r²SCAN+rVV10, optB88-vdW and RPBE are single points on those structures. optB88-vdW is close kin to rev-vdW-DF2, so their agreement shows little, and RPBE has no dispersion, so it binds large fragments too weakly. A star marks what is adsorbed. Each fragment is alone in its cell on a clean face, where a film that grows is crowded and rough. Energies are electronic, with no zero-point energy unless they say so. The slab is Co30Si60, with its lowest 54 atoms held, in a cell of 1.21 nm² by 25 Å, with a dipole correction. Its k-mesh is 2×2 shifted for structures and 3×3 shifted for energies, which are extrapolated from a Gaussian smearing of 0.2 eV. Each energy had a search for lower electronic states. rev-vdW-DF2's also tested for a magnet, and the other methods have spin only where it found one. Free molecules and solids were relaxed in rev-vdW-DF2 too, in cells and meshes of their own, and each method has one cutoff for them and the slab. Atoms count as bonded within 1.22 times the sum of their covalent radii plus 0.1 Å, and hollows of different stacking aren't told apart. Wavenumbers are with the slab held still, so by the reduced mass the stretch of a bond to one of its atoms is too low, by up to about half where that atom is much the lighter.", "search": "The learned potential PET-MAD relaxed 40 starts, which were made by bringing the free molecule down onto the face, so a form that lies behind a barrier isn't among them. It then tried 16 changes to the lowest. Another learned potential relaxed 96 more starts. DFT relaxed 5 of the proposed structures.", "known_errors": ["Against 9 binding energies of H, O and small molecules on Ru, Rh and Ir, derived from measurements, the mean absolute error was 0.33 eV (29% of the mean size) in rev-vdW-DF2, 0.49 (43%) in r²SCAN+rVV10, 0.33 (29%) in optB88-vdW and 0.29 (25%) in RPBE. In rev-vdW-DF2, all of them were too strong. RPBE's error is mostly that of NH₃ and two alkanes, which it binds too weakly or not at all. In rev-vdW-DF2, 7 differences between them of over 0.2 eV (0.61 on average) were 25% off, and 100% had the right sign. So rev-vdW-DF2 missed our pass mark (0.2 eV and 25%, with differences under 50% off and 85% right in sign). Trends between faces are barely tested. No measured case had a halogen, a precursor or a large ligand, or was on Mo or a compound.", "A random 75 early fragments were searched again, about three times as hard and from another seed. In rev-vdW-DF2 that found a state over 0.1 eV lower (3% of a mean formation energy) in 6 of them, by at most 0.8 eV. The larger ones among them had had about 50 to 65 starts on PET-MAD, where later ones have 112."], "first_starts_that_became_something_else_on_PET-MAD": {"SiH2* + H* + I*": 19, "SiH2I* + H*": 7}, "adsorption_energy_eV": {"reaction": "SiH3I(g) → SiH3I*", "rev-vdW-DF2": -1.45, "r²SCAN+rVV10": -1.72, "optB88-vdW": -1.35, "RPBE": -0.54, "range": "1.18 eV, 93% of their mean size (0.37 eV without RPBE)", "signs": "agree"}, "formation_energy_eV": {"reaction": "SiH4(g) + HI(g) → SiH3I* + H2(g)", "rev-vdW-DF2": -2.1, "r²SCAN+rVV10": -2.41, "optB88-vdW": -2.02, "RPBE": -1.16, "range": "1.25 eV, 65% of their mean size (0.39 eV without RPBE)", "signs": "agree"}, "desorption": {"about": "Whole, by detailed balance with an ideal gas, assuming that every collision sticks with no barrier, on 15 sites a nm². It may react sooner. The adsorbate's atoms vibrate harmonically on a rigid slab, with imaginary modes and those under 50 cm⁻¹ raised to that, which understates the entropy of what is loosely bound.", "°C": [200, 300, 400], "rev-vdW-DF2_zero_point_change_on_adsorbing_eV": -0.01, "free_energy_of_adsorption_at_10_Pa_eV": {"rev-vdW-DF2": [-0.21, 0.05, 0.3], "r²SCAN+rVV10": [-0.48, -0.23, 0.02], "optB88-vdW": [-0.11, 0.14, 0.39], "RPBE": [0.69, 0.95, 1.2]}, "log10_rate_constant_per_s": {"rev-vdW-DF2": [1.6, 4.2, 5.9], "r²SCAN+rVV10": [-1.3, 1.8, 3.9], "optB88-vdW": [2.6, 5.0, 6.6], "RPBE": [11.2, 12.1, 12.7], "range": [12.5, 10.3, 8.8], "range_without_RPBE": [3.9, 3.2, 2.7]}}, "in_rev-vdW-DF2": {"bonded": "Si to 1 Co and 1 Si; H to 1 Co; I to 1 Co and 1 Si", "bonds_to_the_slab_Å": {"Si1–Co(s)": [2.21], "Si1–Si(s)": [2.91], "H3–Co(s)": [1.57], "I5–Co(s)": [2.68], "I5–Si(s)": [2.83]}, "own_bonds_Å": {"Si1–H2": 1.5, "Si1–H3": 1.77, "Si1–H4": 1.5, "Si1–I5": 2.89}, "bader_charge_e": -0.09, "bader_charges_e": {"Si1": 1.83, "H2": -0.64, "H3": -0.37, "H4": -0.64, "I5": -0.28}, "work_function_eV": {"clean": 5.09, "with_it": 4.81}, "d_band_centre_of_the_bonded_atoms_when_clean_eV": -1.17, "largest_move_of_a_slab_atom_Å": 0.21, "wavenumbers_cm-1": "41 63 89 109 164 307 400 458 649 664 868 926 1657 2109 2123", "poses_and_their_eV_above_it_on_the_structures_mesh": [["Si to 1 Co and 1 Si; H to 1 Co; I to 1 Co and 1 Si", 0.0], ["I to 1 Co", 0.76]], "structure_Å": "Si1 0.00 0.00 2.15; H2 0.55 -1.08 3.03; H3 -1.55 -0.70 1.65; H4 -0.51 1.09 3.04; I5 2.54 1.37 2.30; Co(s) -0.96 -0.45 0.21; Si(s) -0.50 1.79 -0.09; Co(s) 4.03 1.21 0.08; Si(s) 2.28 2.78 -0.14"}, "run_times": ["a search for a fragment's poses with the learned potential PET-MAD (95 atoms): 465 s on 16 vCPUs (Intel Xeon).", "relaxations with a learned potential, and not DFT (95 atoms): 13 s on one shared H100.", "rev-vdW-DF2 relaxation of a slab, 6 runs (90 to 95 atoms): 25 to 213 s each on 16 vCPUs (AMD EPYC, Intel Xeon).", "rev-vdW-DF2 single point on a slab, with a search for lower electronic states, 3 runs (90 to 95 atoms): 59 to 470 s each on 16 vCPUs (AMD EPYC, Intel Xeon).", "r²SCAN+rVV10 single point on a slab, with a search for lower electronic states, 2 runs (90 to 95 atoms): 126 to 132 s each on 16 vCPUs (AMD EPYC).", "optB88-vdW single point on a slab, with a search for lower electronic states, 2 runs (90 to 95 atoms): 113 to 154 s each on 16 vCPUs (Intel Xeon).", "RPBE single point on a slab, with a search for lower electronic states, 2 runs (90 to 95 atoms): 38 to 62 s each on 16 vCPUs (AMD EPYC, Intel Xeon).", "rev-vdW-DF2 force constants of an adsorbate by finite differences in the DFT code (95 atoms): 357 s on 16 vCPUs (AMD EPYC)."]}